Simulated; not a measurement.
{"formula": "V3Ni6Al", "space_group": "P2_1/m", "property": "magnetic ground state among collinear orders", "method": {"name": "r²SCAN", "program": "dft", "known_error": "On metals of V to Ni other than oxides and halides in our tests, it told rightly whether a magnet has a net moment or is an antiferromagnet in 82 of 96, made strong magnets' net moments 14% too large on average, and gave moments to 13 of 22 that have no magnetic order. Its competing phases and elements may have used any of our builds. Put on one zero, their energies agreed within 0.13 meV per atom in nine of ten, but about one magnetic run in fifty ended in another state."}, "notes": ["The moments are spins alone, and a site's is that within a sphere whose radius is about 0.4 of its atom's shortest bond.", "A label such as V1 counts that element's sites, in the structure's order.", "Plain r²SCAN's moments in the antiferromagnetic metals that we tested were about right where the measured ones are large, but 1 to 2 μB too high where those are about 2 μB or less. Plain r²SCAN also gives moments, small or large, to many metals that have no magnetic order."], "caution": "Some of these results are doubtful; see the notes after them.", "values": {"magnetic_order": "antiferromagnetic", "kind_of_order_is_decided_in_this_method": true, "net_moment_μB_per_formula_unit": 0.0, "site_moments_μB": {"V1": [0.66, -0.66], "V2": [0.32, -0.32], "V3": [0.44, -0.44], "Ni2": [0.03, -0.03], "Ni3": [0.11, -0.11], "Ni4": [0.09, -0.09], "Ni5": [0.04, -0.04], "Ni6": [0.08, -0.08]}, "list_of_orders": [{"order": "the ground state's order (spins opposed in all of the V1–V3 pairs at 2.47 Å, all of the V1–V1 pairs at 2.53 Å, none of the V2–V3 pairs at 3.65 Å, none of the V2–V2 pairs at 4.34 Å and none of the V3–V3 pairs at 4.54 Å)", "energy_meV_per_magnetic_atom": -4.8}, {"order": "spins opposed in all of the V1–V3 pairs at 2.47 Å, all of the V1–V1 pairs at 2.53 Å, none of the V2–V3 pairs at 3.65 Å, all of the V2–V2 pairs at 4.34 Å and none of the V3–V3 pairs at 4.54 Å", "energy_meV_per_magnetic_atom": -3.3}, {"order": "spins opposed in all of the V1–V3 pairs at 2.47 Å, all of the V1–V1 pairs at 2.53 Å, all of the V2–V3 pairs at 3.65 Å, all of the V2–V2 pairs at 4.34 Å and all of the V3–V3 pairs at 4.54 Å (0.2 to 0.5 μB on V)", "energy_meV_per_magnetic_atom": -3.0}, {"order": "parallel spins (0.3 μB on only 1/3 of the V)", "energy_meV_per_magnetic_atom": 0}]}, "structure": {"cell": {"a": 7.975, "b": 3.574, "c": 7.988, "beta": 89.97}, "sites": [["V", "2e", 0.0528, 0.25, 0.4012], ["V", "2e", 0.2526, 0.25, -0.0003], ["V", "2e", 0.8473, 0.25, 0.789], ["Ni", "2e", 0.1475, 0.25, 0.7065], ["Ni", "2e", 0.3601, 0.25, 0.3038], ["Ni", "2e", 0.5512, 0.25, 0.9018], ["Ni", "2e", 0.6558, 0.25, 0.1879], ["Ni", "2e", 0.7408, 0.25, 0.4906], ["Ni", "2e", 0.9522, 0.25, 0.0972], ["Al", "2e", 0.4426, 0.25, 0.6168]], "relaxed_in": "r²SCAN", "starting_structure": "a calculated one from the Alexandria database"}, "ground_state": {"method": "r²SCAN", "program": "dft", "energy_above_hull_meV_per_atom": 39}, "notes_on_the_results": {"notes": ["By their coarse meshes of k-points, the list's energies can be several meV off.", "Spins are opposed in all of the V1–V3 pairs at 2.48 Å and in all of the V1–V1 pairs at 2.53 Å. DFT often gives a metal weak moments that the real one lacks, so this one's may not be real.", "This is the lowest state found from 12 collinear starts. The list's distances and energies, per magnetic atom, are from rougher runs with fewer k-points, on the structure relaxed from parallel spins. With the two compared states relaxed and with the full k-points, this state lies 5.4 meV per magnetic atom below parallel spins. The list leaves out further states, from −2.8 up. The atoms that count as magnetic here are 2/3 of the V."]}}